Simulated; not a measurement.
{"formula": "Tl2MgPu3O12", "space_group": "C2/m", "property": "refractive index and optical absorption", "method": {"name": "r²SCAN by independent particles, moved to HSE06's gap, without excitons, local fields, phonons or spin–orbit coupling", "program": "dft", "known_error": "We have no test on magnets, and in our tests on 54 other crystals with direct gaps over 1.2 eV, it missed the refractive index measured below the gap by 3% on average."}, "notes": ["Spin–orbit coupling, which is left out, splits a partly filled f shell, and may change the gap and this spectrum markedly.", "The onsets share the error of HSE06's gap. We have no test on such magnets, and in our tests on four magnetic dioxides of actinides HSE06 missed the measured gap by 0.3 eV on average.", "The remaining notes are on the crystal's structure and ground state.", "A partly filled 5f shell has several states in r²SCAN, and a calculation can end in one that is up to 0.1 eV per atom above the lowest, with another gap and another ranking of the magnetic orders. An order of the 5f electrons can distort a crystal far more here than it really does: in our tests it strained a cubic one by 3.5%.", "r²SCAN puts the filled 5f levels of plutonium too high and the empty ones too low, so the real gap may be much wider than r²SCAN's, as it was by 1.5 to 2 eV in our tests of three dioxides.", "The ground state's band edges weren't searched for again with spin–orbit coupling, so its gap with that may be too wide. The ground state's two gaps alone don't show whether spin–orbit coupling has inverted the bands.", "With spin–orbit coupling a gap in r²SCAN is usually too narrow, unless the bands are inverted, so it needn't be nearer the real one than the gap without.", "r²SCAN can choose the wrong magnetic order, or give one to a crystal that really has none."], "caution": "Some of these results are doubtful; see the notes after them.", "values": {"refractive_index_at_long_wavelengths": 2.2, "electronic_permittivity": 4.86, "refractive_index_at_589_nm": 2.37, "refractive_index_at_589_nm_by_polarisation": {"at 13° from a": 2.19, "along b": 2.42, "at 43° from c": 2.48}, "birefringence_at_long_wavelengths": 0.135, "birefringence_at_589_nm": 0.293, "abbe_number": null, "onset_of_direct_absorption_at_1_per_μm_eV": 2.58, "onset_above_band_gap_eV": 0.02, "onset_of_direct_absorption_at_10_per_μm_eV": 2.6, "direct_absorption_at_589_nm_per_μm": 0, "efficiency_of_an_ideal_solar_cell_0.5_μm_thick_by_direct_absorption_percent": 10.4}, "structure": {"cell": {"a": 12.515, "b": 7.867, "c": 7.281, "beta": 120.56}, "sites": [["Tl", "4i", 0.3404, 0, 0.5064], ["Mg", "2a", 0, 0, 0], ["Pu", "2c", 0, 0, 0.5], ["Pu", "4e", 0.25, 0.25, 0], ["O", "4i", 0.064, 0, 0.3229], ["O", "4i", 0.3175, 0, 0.0697], ["O", "8j", 0.1294, 0.1858, 0.0594], ["O", "8j", 0.133, 0.201, 0.6809]], "relaxed_in": "r²SCAN", "starting_structure": "a calculated one from the Alexandria database"}, "ground_state": {"method": "r²SCAN", "program": "dft", "energy_above_hull_meV_per_atom": 103, "magnetic_order": "antiferromagnetic", "kind_of_order_is_decided_in_this_method": false}, "notes_on_the_results": {"notes": ["Every transition is moved up by 1.53 eV, which makes the least direct gap 2.58 eV, as in HSE06. The band gap in HSE06 is 2.56 eV, and without phonons nothing is absorbed between the two.", "The transition across r²SCAN's least direct gap is forbidden or nearly so: its Kane energy 2|p|²/m is under 0.01 eV. No transition at that point up to 3.0 eV higher has a mean Kane energy of 1 eV. But absorption is strong just above that gap, so the transition across the least direct gap doesn't describe the edge.", "Some polarisation reaches 1 per μm at 2.58 eV, and at 3.31 eV all of them do, a spread of 0.73 eV. The first polarisation lies at 47° from c and the last at 23° from a, 83° apart.", "Up to 10 eV, the mean ε₂, smoothed by 0.1 eV, has peaks of 1.6 at 2.7 eV, 4.4 at 3.9 eV and 4.8 at 8.0 eV.", "The mean index rises by 0.4019 from 656 to 486 nm, for an Abbe number of 3.4, which doesn't count, since the crystal absorbs at or near those wavelengths.", "Sunlight (AM1.5G) offers 5.5 mA/cm² above the band gap of 2.56 eV, of which a film 500 nm thick on a mirror, with no reflection at its front, absorbs 5.0. With only the radiative loss of a perfect absorber with that gap, a film's efficiency would be 10.4%. That is as uncertain as the absorption near the edge.", "The shift exceeds the gap that it corrects, so the strength of the absorption near the edge is uncertain. Where that absorption is strong, the index is uncertain too, even at long wavelengths. In a magnet one shift for all transitions is crude, and those within an ion's own shell, which colour many such crystals, are missing. With Tl and Pu, spin–orbit coupling could lower the edge by anything from almost nothing to about 1.2 eV, and no value from this spectrum is corrected for that. If p, d or f levels of Tl and Pu form a band edge, spin–orbit coupling mixes them, which can brighten a weak or forbidden transition, though not one that parity forbids, and can shrink the spread between polarisations. r²SCAN misplaces the f levels of Pu, so the transitions from or to them are unreliable.", "The remaining notes are on the crystal's structure and ground state.", "The crystal's relaxation began in space group R-3m with 18 atoms in the primitive cell, and didn't keep that symmetry.", "The ground state's moments on plutonium are the spins alone, without the orbital moments that spin–orbit coupling brings. The real moments on plutonium, and their order, may be quite different, or they may vanish.", "The magnetic order is undecided, since the lowest states are too close to rank with confidence.", "The gap depends on the order: in r²SCAN and on the same k-points, another state, with a net moment of 4.0 μB per formula unit, has a gap that is 0.12 eV narrower.", "Against the structure on which the magnetic orders were first compared, the lowest one's relaxation strains the crystal by up to 1.3% and shifts atoms by up to 0.69 Å."]}, "run_times": {"this_property": ["HSE06 single point with band energies, 2 runs (36 atoms, 12 k-points, bands at 7 k-points, spin-polarised): 13 to 16 min each on 32 vCPUs.", "PBEsol+U single point, 2 runs (36 atoms, 4 k-points, spin-polarised): 33 to 57 s each on 4 vCPUs (Intel Xeon).", "PBEsol+U search for the lowest filling of the orbitals (36 atoms, 4 k-points, spin-polarised, light settings): 2.9 min on 4 vCPUs (Intel Xeon).", "r²SCAN single point with independent-particle optics, 2 runs (36 atoms, 75 k-points, spin-polarised): 3.3 min (1 k-point for the optics, 120 empty bands) and 83 min (196 empty bands, k·p interpolation between the k-points) on 16 vCPUs (Intel Xeon).", "Together these used 39 vCPU-hours."]}}